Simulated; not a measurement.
{"formula": "K2Pu2HfSe6", "space_group": "C2/m", "property": "relaxed structure and formation energy", "method": {"name": "r²SCAN+rVV10", "program": "dft", "known_error": "On compounds of Pa to Cm in our tests, with or without rVV10, it missed over 50 measured formation enthalpies by 0.07 to 0.08 eV per atom and 147 volumes by 2.2% on average. Its competing phases and elements may have used any of our builds. Put on one zero, their energies agreed within 0.13 meV per atom in nine of ten, but about one magnetic run in fifty ended in another state."}, "notes": ["A learned potential took the relaxation's first steps, and DFT finished it. No distortion of lower symmetry was looked for, except any that an order of spins or orbitals brings, so the crystal may be unstable against one.", "The hull is built from a list of measured and predicted phases of these elements, in the same method. Most of those were relaxed by a learned potential and then loosely by DFT, which in a few left the potential's cell as it was.", "In our tests the cohesive energies of 22 transition metals missed by 0.4 eV per atom on average, and a compound carries its elements' errors in proportion.", "In our tests the cohesive energies of Th to Cm missed by up to 1 eV per atom.", "The density takes Pu's mass number as 244.", "A label such as Se1 counts that element's sites, in the structure's order.", "Our list of phases has no other structure of this formula, so none was compared.", "A partly filled 5f shell has several states in r²SCAN, and a calculation can end in one that is up to 0.1 eV per atom above the lowest, with another gap and another ranking of the magnetic orders.", "The moments on plutonium are the spins alone, without the orbital moment, which opposes the spin and is usually as large or larger. The real moments on plutonium, and their order, may be quite different, or they may vanish. With five 5f electrons plutonium's real moment is about 1 μB at most, and with six it is zero, so a larger spin here doesn't mean a larger real moment.", "Plutonium has no stable isotope, so this crystal is radioactive.", "Its gap is called direct or indirect in the zone of the magnetic cell, which is 4 times as large as the crystal's primitive cell and folds its bands. r²SCAN puts the filled 5f levels of plutonium too high and the empty ones too low, so the real gap may be much wider than r²SCAN's.", "r²SCAN+rVV10 can choose the wrong magnetic order, or give one to a crystal that really has none."], "caution": "Some of these results are doubtful; see the notes after them.", "values": {"formation_energy_eV_per_atom": -1.738, "energy_above_hull_meV_per_atom": 20, "cohesive_energy_eV_per_atom": 4.66, "band_gap_eV": 0.88, "gap_is_direct": true, "least_direct_gap_eV": 0.88, "density_g_per_cm3": 6.01, "volume_Å3_per_atom": 30.63, "magnetic_order": "antiferromagnetic", "kind_of_order_is_decided_in_this_method": false, "net_moment_μB_per_formula_unit": 0.0, "dimensions_of_bonding": 3, "is_polar": false, "nearest_neighbours_Å": {"Hf–Se": 2.69, "Pu–Se": 2.91, "K–Se": 3.26}, "neighbours": {"K": "6 Se (2 at 3.26, 2 at 3.28 and 2 at 3.34 Å) [KSe₆ octahedron, angles 72 to 104°]", "Pu": "6 Se (4 at 2.91 and 2 at 2.92 Å) [PuSe₆ octahedron, angles 81 to 95°]", "Hf": "6 Se (2 at 2.69 and 4 at 2.70 Å) [HfSe₆ octahedron]", "Se1": "1 Hf at 2.69 Å, 2 Pu at 2.91 Å and 2 K at 3.26 Å", "Se2": "1 Hf at 2.70 Å, 2 Pu at 2.91 and 2.92 Å and 2 K at 3.28 and 3.34 Å"}, "lowest_mixture_of_other_formulas": [{"formula": "KPuSe2", "space_group": "R-3m", "share_of_atoms": 0.727, "formation_energy_eV_per_atom": -1.837, "structure_is_from": "Alexandria"}, {"formula": "HfSe2", "space_group": "P-3m1", "share_of_atoms": 0.273, "formation_energy_eV_per_atom": -1.545, "structure_is_from": "the Materials Project"}], "energy_above_that_mixture_meV_per_atom": 20}, "structure": {"cell": {"a": 7.196, "b": 12.29, "c": 8.008, "beta": 107.9}, "sites": [["K", "4g", 0, 0.1724, 0], ["Pu", "4h", 0, 0.3336, 0.5], ["Hf", "2c", 0, 0, 0.5], ["Se", "4i", 0.2384, 0, 0.2981], ["Se", "8j", 0.226, 0.155, 0.703]], "relaxed_in": "r²SCAN+rVV10", "before_relaxation": {"source": "a calculated one from the Alexandria database", "space_group": "C2/m", "cell": {"a": 7.155, "b": 12.268, "c": 8.194, "beta": 107.28}, "sites": [["K", "4g", 0, 0.1705, 0], ["Pu", "4h", 0, 0.3334, 0.5], ["Hf", "2c", 0, 0, 0.5], ["Se", "4i", 0.2443, 0, 0.3024], ["Se", "8j", 0.2254, 0.1567, 0.6985]]}}, "notes_on_the_results": {"notes": ["Through its 6 Se, Pu shares edges with 3 Pu and 3 Hf. Through its 6 Se, Hf shares edges with 6 Pu. That count leaves out K.", "The formation energy is relative to bcc K, distorted δ-Pu (not its usual form, antiferromagnetic in r²SCAN+rVV10, unlike the real metal), hcp Hf and trigonal Se.", "The magnetic order is undecided, since the lowest states are too close to rank with confidence.", "In its magnetic order, a distortion shifts atoms by up to 0.02 Å, which is averaged out in the structure that is given.", "A further run with spin–orbit coupling didn't finish.", "The runs that ranked the magnetic orders may have filled the f orbitals differently. Another order may be as low or lower, so the one that is given isn't established."]}, "run_times": {"relaxation_and_ground_state": ["The learned potential PET-OMat, first guess at the structure, which DFT may not use (11 atoms): 5 s on 4 vCPUs (AMD EPYC).", "r²SCAN+rVV10 single point (11 atoms, 30 k-points, spin-polarised): 63 s on 4 vCPUs (AMD EPYC).", "r²SCAN+rVV10 single point, 16 runs (spin-polarised): from 20 s (11 atoms, 63 k-points, light settings) to 6.5 min (44 atoms, 16 k-points, light settings) on 16 vCPUs, summing to 26 min.", "r²SCAN+rVV10 single point (44 atoms, 48 k-points, spin-polarised): 3.0 h on 32 vCPUs (Intel Xeon).", "r²SCAN+rVV10 relaxation, 3 runs (spin-polarised): from 4.2 min (11 atoms, 63 k-points, 6 steps) to 4.5 min (22 atoms, 30 k-points, 4 steps) on 16 vCPUs (Intel Xeon), summing to 13 min.", "r²SCAN+rVV10 relaxation (44 atoms, 18 k-points, spin-polarised, 5 steps): 2.3 h on 32 vCPUs (Intel Xeon).", "r²SCAN+rVV10 relaxation, with its SCF unconverged (44 atoms, 18 k-points, spin-polarised): 33 min on 16 vCPUs (Intel Xeon).", "r²SCAN+rVV10 single point, with its SCF unconverged (44 atoms, 48 k-points, spin-polarised): 56 min on 16 vCPUs (AMD EPYC).", "r²SCAN+rVV10 single point with band energies, with its SCF unconverged, 3 runs (44 atoms, spin-polarised): from 14 min (12 k-points, bands at 12 k-points) to 96 min (48 k-points, bands at 81 k-points) on 16 vCPUs (Intel Xeon), summing to 3.1 h.", "r²SCAN+rVV10 single point with band energies, 2 runs (44 atoms, 48 k-points, spin-polarised): 1.8 h (bands at 69 k-points) and 2.5 h (bands at 81 k-points) on 16 vCPUs (Intel Xeon).", "r²SCAN+rVV10 single point with band energies (44 atoms, 12 k-points, bands at 12 k-points, spin-polarised): 51 min on 32 vCPUs (Intel Xeon).", "r²SCAN+rVV10+SOC single point with band energies, with its SCF unconverged (44 atoms, 12 k-points, bands at 12 k-points): 4.4 h on 16 vCPUs (Intel Xeon).", "r²SCAN+rVV10+SOC single point with band energies, unfinished (44 atoms, 12 k-points, bands at 12 k-points): 5.0 h on 16 vCPUs (Intel Xeon).", "Together these used 499 vCPU-hours."]}}